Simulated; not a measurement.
{"formula": "LaGaTe2", "space_group": "P2_1/m", "property": "point defect", "of": {"defect": "O on Te's site", "site": ["Te", "2e", 0.7043, 0.25, 0.4207]}, "method": {"name": "r²SCAN+rVV10 supercell at one k-point, searched from several starting structures in PBEsol, corrected for its size, and set against HSE06's band edges", "program": "VASP 6.6.1, with our DFT code for the band edges and the permittivity, and pydefect 0.10.1 for the correction"}, "notes": ["Charges from +2 to −4 were calculated, in a supercell of 48 atoms whose images lie 11.0 Å apart. There, at one mean-value k-point, away from Γ, VASP relaxed 27 defect structures with PBEsol, and then, with r²SCAN+rVV10, the best at each charge that the defect held. A relaxation stops, often at its first step in the second functional, once it is predicted to gain under 4 meV more in the first or 8 meV in the second, and that gain is counted. One that runs out of steps may have up to 50 meV left. The size correction (after Kumagai and Oba) uses a static permittivity of 20 to 39 by axis. Of two sites it is on the one that is lowest at a charge of 0, by 0.02 eV in PBEsol. Its other charges were started only there, and on another site its levels may differ.", "O₂ is taken as no richer than at 1000 K and 1 bar, and all else is at 0 K.", "The remaining notes are on the crystal's structure and ground state.", "The gap in r²SCAN+rVV10 is typically 20 to 30% too narrow, by our tests."], "values": {"host_band_gap_eV": 1.52, "stable_charges": [0, -2, -3, -4], "further_charges_may_be_stable": true, "transition_levels": [{"charges": "0/-2", "above_valence_band_eV": 1.17, "below_conduction_band_eV": 0.35}, {"charges": "-2/-3", "above_valence_band_eV": 1.45, "below_conduction_band_eV": 0.07}, {"charges": "-3/-4", "above_valence_band_eV": 1.52, "below_conduction_band_eV": 0.0}], "formation_energy_with_fermi_level_at_valence_band_top_eV": {"+2": 2.27, "0": 2.06, "-1": 3.23, "-2": 4.39, "-3": 5.84, "-4": 7.36}, "formation_energy_with_fermi_level_in_mid_gap_eV": 2.06, "growth_for_these_energies": {"favours_the_defect": "most", "chemical_potentials_from_elements_at_0_K_eV": {"O": -4.47, "Te": -0.83}, "in_equilibrium_with": ["the phases into which the crystal would decompose, in its place", "solid La₂Te₃ (structure by analogy)", "solid La₂O₂Te from the Materials Project"]}, "unpaired_electrons": {"0": 0, "-2": 0, "-3": 1, "-4": 0}, "capture_of_a_carrier": {"charge_before": -2, "captures": "hole", "zero_phonon_line_eV": 1.16, "relaxation_energy_eV": 0.33, "mean_phonon_energy_meV": 14, "huang_rhys_factor": 22.7, "classical_barrier_to_nonradiative_capture_eV": 0.53, "emission_peak_if_radiative_eV": 0.83, "emission_width_at_300_K_eV": 0.31}}, "structure": {"cell": {"a": 6.293, "b": 4.503, "c": 8.839, "beta": 110.32}, "sites": [["La", "2e", 0.1359, 0.25, 0.2919], ["Ga", "2e", 0.2663, 0.25, 0.8125], ["Te", "2e", 0.7043, 0.25, 0.4207], ["Te", "2e", 0.7241, 0.25, 0.9306]], "relaxed_in": "r²SCAN+rVV10", "starting_structure": "a calculated one from the Alexandria database"}, "ground_state": {"method": "r²SCAN+rVV10", "program": "our DFT code", "energy_above_hull_meV_per_atom": 23, "magnetic_order": "none"}, "notes_on_the_results": {"notes": ["Aligned by the mean electrostatic potential, HSE06's valence-band top lies 0.10 eV below r²SCAN+rVV10's, and its conduction-band bottom 0.15 eV above r²SCAN+rVV10's, whose gap is 1.27 eV with the supercell's settings. These values leave out spin–orbit coupling, which narrows the ground state's gap by 0.06 eV. Unless it is said below, a deep level stays put while those edges move, so its depth changes by that edge's shift.", "The level (0/−2) takes more than one electron at once, but there the charge −1 lies 0.00 eV higher, so near that a negative U isn't shown. No positive state was found to be stable in the gap (though the crossing (+2/0) lies only 0.10 eV inside the valence band).", "At a charge of 0, it has 3 La at 2.26 to 2.42 Å, where Te had 2 Ga at 3.10 Å and 4 La at 3.28 to 3.36 Å (of which 1 La is now 4.30 Å away and 2 Ga are now 4.04 to 4.17 Å away), and lies 1.0 Å off the site, and one La atom has moved 1.0 Å towards the defect's site. At a charge of −2, it has 3 La at 2.21 to 2.36 Å, where Te had 2 Ga at 3.10 Å and 4 La at 3.28 to 3.36 Å (of which 1 La is now 4.38 Å away and 2 Ga are now 3.70 Å away), and lies 1.3 Å off the site, and one La atom has moved 1.3 Å towards the defect's site. At a charge of −3, with one unpaired electron and 53% of the atoms' spin on one La and two Ga, it has 3 La at 2.23 to 2.30 Å, where Te had 2 Ga at 3.10 Å and 4 La at 3.28 to 3.36 Å (of which 1 La is now 4.37 Å away and 2 Ga are now 3.65 Å away), and lies 1.4 Å off the site, and one La atom has moved 1.5 Å towards the defect's site. At a charge of −4, it has 3 La at 2.25 Å, where Te had 2 Ga at 3.10 Å and 4 La at 3.28 to 3.36 Å (of which 1 La is now 4.45 Å away and 2 Ga are now 3.58 Å away), and lies 1.5 Å off the site, and one La atom has moved 1.5 Å towards the defect's site.", "At a charge of +2 it or the atoms near it can rearrange, but the best such structure that was found misses being stable by 0.21 eV where it comes nearest: it has 3 La at 2.29 to 2.37 Å, where Te had 2 Ga at 3.10 Å and 4 La at 3.28 to 3.36 Å (of which 1 La is now 4.40 Å away and 2 Ga are now 4.08 to 4.11 Å away), and lies 1.1 Å off the site, and one La atom has moved 0.8 Å towards the defect's site.", "These energies put the crystal 23 meV per atom above its competing phases of other formulas, which is within the functional's error, so it is taken as level with them, which narrows the chemical potentials' range or fixes them.", "At a charge of −2 the defect can capture a hole from the valence-band top, which frees 1.16 eV. The atoms then move, by 6.4 amu^½ Å in mass-weighted distance, and give 0.33 eV to phonons, so the emission peaks at 0.83 eV. Of that relaxation, 0.07 eV is the correction for the cell's size, mostly for the ions' polarisation beyond it. The motion and its forces are only those within the cell. By the forces that set off that motion, the phonons' mean energy is 14 meV, and so the Huang–Rhys factor is 23. That makes the band 0.16 eV wide at half its height in the cold, and 0.31 eV at 300 K. The two states' parabolas cross 0.53 eV up, which is the classical barrier to capture without light. Any error in HSE06's gap passes into these energies. This capture is at the level (−1/−2), 1.16 eV above the valence-band top and 0.36 eV below the conduction-band bottom. That isn't among the levels above, since the state at a charge of −1 misses being stable by 0.00 eV where it comes nearest. In that state, with one unpaired electron and 44% of the atoms' spin on one Ga and one La, it has 3 La at 2.21 to 2.37 Å, where Te had 2 Ga at 3.10 Å and 4 La at 3.28 to 3.36 Å (of which 1 La is now 4.25 Å away and 2 Ga are now 3.72 to 4.14 Å away), and lies 1.2 Å off the site, and one La atom has moved 1.3 Å towards the defect's site. Stiff modes rule the phonons' mean energy, so the Huang–Rhys factor is a lower bound. In our tests in GaN, this method's emission peaks were 0.15 to 0.9 eV too low.", "Much of the conduction-band bottom lies on La, whose 4f levels r²SCAN+rVV10 misplaces, so the defect's levels are less sure than usual. That near the conduction-band bottom, and at so high a charge, (−2/−3) and (−3/−4) may not lie in the gap at all, given the error of the correction for the cell's size.", "The level (−2/−3) lies inside r²SCAN's own conduction band, and would leave the gap if it moved with that edge to HSE06's. The level (−3/−4) lies inside r²SCAN's own conduction band, and would leave the gap if it moved with that edge to HSE06's. The charge −3 is stable by only 0.04 eV, which is within this method's error, so it may not be stable at all. An electron that might trap itself beside it wasn't sought. Only the nearest neighbours are listed, so longer bonds may be left out."], "on_the_method": {"known_error": "This sort of defect wasn't checked systematically, but donors' levels deeper than 0.1 eV were 0.4 eV from measured ones on average, and anion vacancies' 0.6 eV; formation energies were 0.5 eV off for Schottky and Frenkel pairs, nearly all in halides, and a like calculation of neutral oxygen vacancies was 0.8 eV off."}}, "run_times": {"this_property": ["Our DFT code, r²SCAN single point, 2 runs (8 atoms): 6 s (36 k-points) and 18 s (160 k-points) on 4 vCPUs (Intel Xeon).", "Our DFT code, r²SCAN single point with band energies, 4 runs (8 atoms, 36 k-points): from 8 s (bands at 20 k-points) to 18 s (bands at 110 k-points) on 4 vCPUs, summing to 52 s.", "Our DFT code, r²SCAN single point with band energies (8 atoms, 36 k-points, bands at 46 k-points): 5 s on 16 vCPUs (AMD EPYC).", "Our DFT code, HSE06 single point with band energies (8 atoms, 72 k-points, bands at 6 k-points): 4.0 min on 16 vCPUs (Intel Xeon).", "Our DFT code, r²SCAN single point with band energies (8 atoms, 96 k-points, bands at 4 k-points): 7 s on 4 vCPUs (AMD EPYC 9R45).", "Our DFT code, r²SCAN DFPT Γ-point phonons, permittivity and Born charges with their ground state (8 atoms, 96 k-points, 288-point k-mesh for the density and further k-points of its own for the field's response): 99 s on 16 vCPUs (AMD EPYC).", "pydefect, finite-size charge corrections, 33 runs: 2 to 4 s each on 4 vCPUs, summing to 81 s.", "Its runs, timed or not, include those on the perfect crystal, and any on an element, but not those behind its hull of competing phases."]}}